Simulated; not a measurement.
{"formula": "Na2CaNpCl8", "space_group": "P2/m", "property": "refractive index and optical absorption", "method": {"name": "r²SCAN+rVV10 by independent particles, moved to HSE06's gap, without excitons, local fields, phonons or spin–orbit coupling", "program": "dft", "known_error": "We have no test on magnets, and in our tests on 54 other crystals with direct gaps over 1.2 eV, it missed the refractive index measured below the gap by 3% on average."}, "notes": ["In a magnet one shift for all transitions is crude, and those within an ion's own shell, which colour many such crystals, are missing. With Np, spin–orbit coupling could lower the edge by anything from almost nothing to about 1.2 eV, and no value from this spectrum is corrected for that. If p, d or f levels of Np form a band edge, spin–orbit coupling mixes them, which can brighten a weak or forbidden transition, though not one that parity forbids. r²SCAN+rVV10 misplaces the f levels of Np, so the transitions from or to them are unreliable.", "Spin–orbit coupling, which is left out, splits a partly filled f shell, and may change the gap and this spectrum markedly.", "The onsets share the error of HSE06's gap. We have no test on such magnets, and in our tests on four magnetic dioxides of actinides HSE06 missed the measured gap by 0.3 eV on average.", "Coordinates of k are in the reciprocal axes of the conventional cell.", "The remaining notes are on the crystal's structure and ground state.", "A partly filled 5f shell has several states in r²SCAN, and a calculation can end in one that is up to 0.1 eV per atom above the lowest, with another gap and another ranking of the magnetic orders.", "The ground state's moments on neptunium are the spins alone, without the orbital moments that spin–orbit coupling brings. The real moments on neptunium, and their order, may be quite different, or they may vanish.", "r²SCAN puts the filled 5f levels of neptunium too high and the empty ones too low, so the real gap may be much wider than r²SCAN's, as it was by 1.5 to 2 eV in our tests of three dioxides.", "With spin–orbit coupling a gap in r²SCAN+rVV10 is usually too narrow, so it needn't be nearer the real one than the gap without.", "r²SCAN+rVV10 can choose the wrong magnetic order, or give one to a crystal that really has none."], "caution": "The crystal's structure or ground state is in some doubt; see the notes after the results.", "structure": {"cell": {"a": 6.153, "b": 8.247, "c": 6.47, "beta": 92.24}, "sites": [["Na", "2i", 0, 0.2368, 0], ["Ca", "1g", 0.5, 0, 0.5], ["Np", "1h", 0.5, 0.5, 0.5], ["Cl", "2m", 0.2392, 0, 0.1719], ["Cl", "2n", 0.2449, 0.5, 0.171], ["Cl", "4o", 0.2677, 0.2657, 0.6544]], "relaxed_in": "r²SCAN+rVV10", "starting_structure": "a calculated one from the Alexandria database"}, "values": {"refractive_index_at_long_wavelengths": 1.71, "electronic_permittivity": 2.93, "refractive_index_at_589_nm": 1.74, "refractive_index_at_589_nm_by_polarisation": {"at 36° from a": 1.72, "along b": 1.75, "at 39° from c": 1.76}, "birefringence_at_long_wavelengths": 0.043, "birefringence_at_589_nm": 0.045, "abbe_number": 27, "onset_of_direct_absorption_at_1_per_μm_eV": 3.27, "onset_above_band_gap_eV": 0.2, "onset_of_direct_absorption_at_10_per_μm_eV": 4.38, "direct_absorption_at_589_nm_per_μm": 0, "efficiency_of_an_ideal_solar_cell_0.5_μm_thick_by_direct_absorption_percent": 2.0}, "ground_state": {"method": "r²SCAN+rVV10", "program": "dft", "energy_above_hull_meV_per_atom": 37, "magnetic_order": "ferromagnetic", "kind_of_order_is_decided_in_this_method": false}, "notes_on_the_results": {"notes": ["Every transition is moved up by 1.34 eV, which makes the least direct gap 3.10 eV, as in HSE06. The band gap in HSE06 is 3.07 eV, and without phonons nothing is absorbed between the two.", "The transition across r²SCAN+rVV10's least direct gap, at the zone-boundary point k = (0.5, 0.5, 0), is forbidden or nearly so: its Kane energy 2|p|²/m is under 0.01 eV. The first transition at that point whose mean Kane energy is 1 eV or more lies 2.82 eV higher.", "The polarisations' onsets lie close together: their spread, from where one reaches 1 per μm to where all do, is 0.05 eV.", "Up to 10 eV, the mean ε₂, smoothed by 0.1 eV, has 6 peaks, of which the lowest in energy and the most prominent are 0.26 at 3.9 eV, 0.69 at 4.4 eV, 2.8 at 6.4 eV and 3.6 at 8.6 eV.", "Sunlight (AM1.5G) offers 1.5 mA/cm² above the band gap of 3.07 eV, of which a film 500 nm thick on a mirror, with no reflection at its front, absorbs 0.8. With only the radiative loss of a perfect absorber with that gap, a film's efficiency would be 2.0%.", "The remaining notes are on the crystal's structure and ground state.", "The magnetic order is undecided, since the states that were compared may fill their orbitals differently."]}, "run_times": {"this_property": ["HSE06 single point with band energies, 2 runs (12 atoms, 24 k-points, bands at 6 k-points, spin-polarised): 2.5 to 6.9 min each on 16 vCPUs.", "PBEsol+U single point, 2 runs (12 atoms, 8 k-points, spin-polarised): 11 s to 1.8 min each on 4 vCPUs (Intel Xeon).", "PBEsol+U search for the lowest filling of the orbitals (12 atoms, 8 k-points, spin-polarised, light settings): 2.5 min on 4 vCPUs (Intel Xeon).", "r²SCAN+rVV10 single point with independent-particle optics, 2 runs (12 atoms, 108 k-points, spin-polarised): 1.8 min (1 k-point for the optics, 40 empty bands) and 3.2 min (76 empty bands, k·p interpolation between the k-points) on 16 vCPUs.", "Together these used 4.1 vCPU-hours."]}}